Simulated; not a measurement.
{"formula": "Cu(C4H4N2)(SCN)", "space_group": "P2_1", "property": "quasiparticle band gap", "method": {"name": "G₀W₀ from r²SCAN with the DFT code's correction for the incomplete basis, without phonons or spin–orbit coupling, but for the values that name the coupling", "program": "The DFT code, with the basis correction from", "known_error": "In our tests on 40 compounds of Cu, G₀W₀ from r²SCAN with the basis correction and the self-energy's diagonal alone missed 26 measured band gaps by 0.3 eV on average (by 14% in the median) and by 0.8 at worst, and was too wide in 6 and too narrow in 20. It lay from 0.19 eV below to 0.78 eV above the 14 measured optical gaps, which excitons can lower, and differed from them by 7% in the median. Spin–orbit coupling was included in those tests."}, "notes": ["For the gap with spin–orbit coupling, each band edge is moved as the coupling moves it in r²SCAN.", "Excitons absorb light below this gap: by some tens of meV in a covalent semiconductor, by up to several tenths of an eV in an oxide, and by 1 to 4 eV where molecular ions or separate groups, such as NO₂⁻ or VO₄³⁻, hold them.", "Coordinates of k are in the reciprocal axes of the conventional cell."], "values": {"band_gap_eV": 3.33, "gap_type": "direct, or nearly so", "valence_top_at": "zone-boundary point k = (0, 0, 0.5)", "conduction_bottom_at": "zone-boundary point k = (0, 0, 0.5)", "least_direct_gap_eV": 3.33, "numerical_error_eV": 0.25, "quasiparticle_weight_at_valence_top": 0.7, "quasiparticle_weight_at_conduction_bottom": 0.76, "gap_between_the_same_states_in_r²SCAN_eV": 1.47, "gap_between_the_same_states_with_bare_exchange_eV": 11.6, "band_gap_with_spin_orbit_eV": 3.32, "least_direct_gap_with_spin_orbit_eV": 3.32}, "structure": {"cell": {"a": 3.695, "b": 10.457, "c": 8.198, "beta": 98.17}, "sites": [["Cu", "2a", 0.2016, 0, 0.0967], ["C", "2a", 0.1078, 0.8489, 0.5483], ["C", "2a", 0.194, 0.7192, 0.5462], ["C", "2a", 0.2881, 0.2895, 0.0848], ["C", "2a", 0.3052, 0.6728, 0.404], ["C", "2a", 0.3201, 0.7581, 0.2753], ["N", "2a", 0.1264, 0.928, 0.4229], ["N", "2a", 0.2335, 0.8818, 0.2854], ["N", "2a", 0.2443, 0.1789, 0.097], ["H", "2a", 0.019, 0.893, 0.6557], ["H", "2a", 0.1707, 0.6583, 0.6508], ["H", "2a", 0.3812, 0.5738, 0.3914], ["H", "2a", 0.403, 0.7285, 0.1595], ["S", "2a", 0.3452, 0.4447, 0.0697]], "relaxed_in": "r²SCAN+rVV10", "starting_structure": "a measured one from the Crystallography Open Database"}, "ground_state": {"method": "r²SCAN+rVV10", "program": "dft", "energy_above_hull_meV_per_atom": 309, "band_gap_eV": 1.48, "magnetic_order": "none"}, "notes_on_the_results": {"notes": ["G₀W₀ starts from r²SCAN without rVV10, whose gap on this structure is 1.47 eV.", "Other k-points, in another valley or along a flat band, lie so near an edge in energy that whether the gap is direct is too close to tell. Taken at face value, the valence band is about as high at Γ as at the zone-boundary point k = (0, 0, 0.5), and the conduction band is 0.01 eV higher at Γ than at the zone-boundary point k = (0, 0, 0.5).", "On 24 k-points, with the screening and the empty bands cut off at 100 eV, G₀W₀'s gap is an unconverged 3.04 eV between the final edge states. Extrapolating the mesh, from 12 and 24 points, changes that by 0.00 eV. The DFT code's own correction for the incomplete basis, taken from two further runs on that finer mesh, one without it and one with it and with the program's own choice of bands and screening cutoff, changes it by +0.29 eV. The numerical error is about ±0.25 eV, mostly from the basis. The basis's share of that error isn't measured for this crystal, but is taken as 40% of the correction, and at least 0.25 eV.", "G₀W₀ more than doubles r²SCAN's gap, so it depends more than usual on that start. In our tests on 14 such crystals (with an extrapolated basis), a start from HSE06 gave 0.1 to 1.3 eV more, with a median of 0.45.", "The compact d levels of Cu converge very slowly with the basis in GW, so where they form a band edge, the gap rests on the DFT code's correction for that basis, and may be off by a few tenths of an eV.", "Spin–orbit coupling changes r²SCAN's gap by under 0.02 eV.", "As is usual, this G₀W₀ takes only the self-energy's diagonal, and linearises the quasiparticle equation. The weights Z are from the runs without the basis correction.", "The DFT code gives the quasiparticle levels and their correction for the basis, and our own scripts extrapolate them in k-points and interpolate them onto a denser mesh of k-points.", "The remaining notes are on the crystal's structure and ground state.", "Its volume ends 7% smaller than in the measured structure from which it began. The calculation leaves out thermal and zero-point expansion."]}, "run_times": {"this_property": ["G₀W₀@r²SCAN quasiparticle energies with their ground state (28 atoms, 12 k-points, 776 bands, 100 eV screening cutoff): 2.2 min on 4 vCPUs (Intel Xeon).", "G₀W₀@r²SCAN quasiparticle energies with their ground state (28 atoms, 24 k-points, 776 bands, 100 eV screening cutoff): 92 s on 16 vCPUs (Intel Xeon).", "r²SCAN+rVV10 single point with band energies (28 atoms, 36 k-points, bands at 12 k-points): 10 s on 16 vCPUs (Intel Xeon).", "r²SCAN+rVV10 single point with band energies (28 atoms, 36 k-points, bands at 1 k-point): 17 s on 4 vCPUs (Intel Xeon).", "G₀W₀@r²SCAN quasiparticle energies without the basis correction, with their ground state (28 atoms, 24 k-points, 776 bands, 100 eV screening cutoff): 3.5 min on 4 vCPUs (Intel Xeon).", "G₀W₀@r²SCAN quasiparticle energies with the basis correction, with their ground state (28 atoms, 24 k-points, 453 bands, 100 eV screening cutoff): 2.9 min on 4 vCPUs (Intel Xeon).", "r²SCAN single point (28 atoms, 36 k-points): 20 s on 4 vCPUs (AMD EPYC).", "r²SCAN single point (28 atoms, 120 k-points): 16 s on 16 vCPUs (AMD EPYC).", "r²SCAN single point with band energies, 2 runs (28 atoms, 36 k-points): 10 s (bands at 24 k-points) and 17 s (bands at 98 k-points) on 16 vCPUs (AMD EPYC).", "r²SCAN single point with band energies (28 atoms, 36 k-points, bands at 10 k-points): 22 s on 4 vCPUs (AMD EPYC).", "r²SCAN+SOC single point with band energies (28 atoms, 36 k-points, with a search for the band edges over many further k-points): 15 s on 16 vCPUs (AMD EPYC).", "r²SCAN single point with band energies (28 atoms, 36 k-points, bands at 1 k-point): 25 s on 4 vCPUs (Intel Xeon).", "Together these used 83 vCPU-minutes."]}}